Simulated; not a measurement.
{"formula": "La6MnGe2S14", "space_group": "P3", "property": "dielectric response", "method": {"name": "r²SCAN finite displacements for the vibrations and the Born charges, by forces and Berry phases, and PBEsol+U (U = 3.9 eV on Mn) perturbation theory for the electronic permittivity, at 0 K, in its magnetic order and averaged over that order's domains", "program": "dft", "known_error": "In our tests on magnetic insulators, nearly all with a U, PBEsol's electronic permittivity on its own structures was typically 17% above the measured one (17 crystals, whose mean errors ran from 5 to 40%), and in CrN, where it stood in as it does here, both permittivities were about 35% above those of one measured film."}, "notes": ["The indices and the reflectance, at normal incidence, hold well below the gap and above the vibrations, and the polarisability is by Clausius and Mossotti's relation. A single permittivity is a mean over directions, and the single index and the reflectance follow from the mean electronic permittivity. The principal indices are listed lowest first, and the birefringence is their spread.", "Tensors have x along a and y in the plane of a and b, and a Born tensor is that of the atom at its site's listed position, with a row for each direction of the field. An element's sites are numbered in the structure's order.", "The listed frequencies are harmonic, at Γ and transverse, with each degenerate set given once. Stability away from Γ wasn't calculated.", "The static permittivity is for a cell that keeps its shape, so it leaves out any part from a piezoelectric strain.", "The remaining notes are on the crystal's structure and ground state.", "r²SCAN can choose the wrong magnetic order, or give one to a crystal that really has none."], "caution": "The crystal's structure or ground state is in some doubt; see the notes after the results.", "values": {"static_permittivity": 17.4, "electronic_permittivity": 7.35, "ionic_permittivity": 10.1, "refractive_index": 2.71, "principal_refractive_indices": [2.705, 2.705, 2.72], "birefringence": 0.015, "reflectance_below_the_gap": 0.212, "electronic_polarisability_Å3_per_formula_unit": 88.6, "static_permittivity_tensor": [[16.1, 0, 0], [0, 16.1, 0], [0, 0, 20.1]], "electronic_permittivity_tensor": [[7.32, 0, 0], [0, 7.32, 0], [0, 0, 7.4]], "born_charges_e": [{"site": "La1", "mean": 4.2, "tensor": [[3.73, -0.16, -0.36], [-0.03, 4.95, -0.64], [-0.21, -0.38, 3.93]]}, {"site": "La2", "mean": 4.22, "tensor": [[4.57, 0.51, -0.59], [0.61, 4.11, 0.1], [0.04, 0.35, 3.99]]}, {"site": "Mn", "mean": 2.21, "tensor": [[2.26, -0.06, 0], [0.06, 2.26, 0], [0, 0, 2.11]]}, {"site": "Ge1", "mean": 2.94, "tensor": [[2.75, 0.19, 0], [-0.19, 2.75, 0], [0, 0, 3.33]]}, {"site": "Ge2", "mean": 2.92, "tensor": [[2.73, 0.21, 0], [-0.21, 2.73, 0], [0, 0, 3.32]]}, {"site": "S1", "mean": -2.08, "tensor": [[-1.87, -0.03, 0], [0.03, -1.87, 0], [0, 0, -2.5]]}, {"site": "S2", "mean": -2.13, "tensor": [[-1.89, -0.05, 0], [0.05, -1.89, 0], [0, 0, -2.62]]}, {"site": "S3", "mean": -2.65, "tensor": [[-3.2, -0.18, -0.01], [-0.27, -1.94, -0.26], [0.07, -0.25, -2.82]]}, {"site": "S4", "mean": -2.22, "tensor": [[-2.66, 0.17, -0.13], [0.26, -2.23, 0.2], [-0.2, 0.16, -1.77]]}, {"site": "S5", "mean": -2.68, "tensor": [[-2.49, 0.74, 0.26], [0.57, -2.68, 0.33], [0.36, 0.26, -2.87]]}, {"site": "S6", "mean": -2.16, "tensor": [[-2.46, -0.33, -0.26], [-0.2, -2.35, -0.01], [-0.23, -0.1, -1.68]]}], "infrared_active_frequencies_cm-1": [53, 73, 79, 80, 86, 86, 99, 101, 106, 115, 119, 121, 131, 143, 144, 149, 154, 158, 164, 171, 174, 183, 189, 194, 196, 205, 207, 207, 218, 227, 246, 247, 249, 257, 258, 269, 284, 295, 363, 364, 370, 384, 423, 426], "permittivity_that_each_adds": [0.43, 0.05, 0.06, 0.0, 0.07, 0.0, 0.09, 0.09, 0.01, 0.8, 0.01, 0.0, 1.12, 1.04, 0.1, 1.72, 0.12, 0.17, 0.09, 0.03, 1.02, 0.24, 0.0, 0.0, 0.04, 0.1, 0.0, 0.01, 0.67, 0.17, 0.11, 0.01, 1.18, 0.1, 0.01, 0.0, 0.0, 0.08, 0.0, 0.0, 0.24, 0.0, 0.07, 0.03], "other_optical_frequencies_cm-1": [], "highest_polar_longitudinal_frequency_cm-1": 435}, "structure": {"cell": {"a": 10.392, "c": 5.843}, "sites": [["La", "3d", 0.1245, 0.3567, 0], ["La", "3d", 0.3563, 0.2307, 0.5061], ["Mn", "1a", 0, 0, 0.2395], ["Ge", "1b", "1/3", "2/3", 0.5827], ["Ge", "1c", "2/3", "1/3", 0.0909], ["S", "1b", "1/3", "2/3", 0.2103], ["S", "1c", "2/3", "1/3", 0.7178], ["S", "3d", 0.0864, 0.2436, 0.4753], ["S", "3d", 0.1089, 0.5883, 0.732], ["S", "3d", 0.2435, 0.1595, 0], ["S", "3d", 0.5216, 0.1084, 0.2381]], "relaxed_in": "r²SCAN", "starting_structure": "a guess, made by putting other elements into another crystal's structure, and relaxing or resizing it with learned potentials"}, "ground_state": {"method": "r²SCAN", "program": "dft", "energy_above_hull_meV_per_atom": 0, "magnetic_order": "antiferromagnetic"}, "notes_on_the_results": {"notes": ["Perturbation theory here doesn't take r²SCAN with spin, so the electronic permittivity is PBEsol+U's, on the same structure. HSE06 gave no electronic permittivity. The electrons settled in another magnetic state. So PBEsol stood in for HSE06, with a U of 3.9 eV on Mn. In our tests PBEsol+U's value was 8 to 34% above HSE06's in seven magnets, and 81% in one with a narrow gap, so it doesn't compare well with another crystal's in HSE06.", "Of the 10.1 that the ions add to the mean permittivity, 1.72 comes from the vibration at 149 cm⁻¹ (kinetic energy 54% S, 23% La and 21% Mn), 1.18 from that at 249 cm⁻¹ (90% S) and 1.12 from that at 131 cm⁻¹ (62% La and 24% S). The lowest vibration that adds 0.1 or more is at 53 cm⁻¹ (84% La and 15% S), and adds 0.43. The polar vibrations' mean frequency, weighted by what each adds and taken over inverse squares, is 134 cm⁻¹.", "The lowest optical vibration's kinetic energy is 84% La and 15% S, and the highest one's 71% S and 29% Ge.", "For comparison, the crystal was relaxed again and calculated wholly in PBEsol, with a U of 3.9 eV on Mn. Its volume there is 4.0% smaller. Its gap on the k-mesh is then 1.75 eV. That gives a mean electronic permittivity of 7.62 and a static one of 16.7, with the lowest vibration at 55 cm⁻¹. That relaxation, and any run in PBEsol with phonons or Berry phases, count in this record's times, but not in its values.", "The remaining notes are on the crystal's structure and ground state.", "Without a U, the gap in r²SCAN of a compound with moments on an open d shell can be several times too narrow."]}, "run_times": {"this_property": ["r²SCAN finite-difference Γ-point phonons with their ground state (46 atoms, 3×3×3 k-mesh, spin-polarised): 4.3 h on 16 vCPUs (AMD EPYC).", "r²SCAN single point with Berry-phase polarisation, 139 runs (46 atoms, 3×3×3 k-mesh, spin-polarised): 57 s to 2.2 min each on 16 vCPUs (AMD EPYC), summing to 3.3 h.", "HSE06 single point (46 atoms, 8 k-points, spin-polarised): 3.4 min on 16 vCPUs (AMD EPYC).", "HSE06 DFPT permittivity and Born charges with their ground state (46 atoms, 8 k-points, spin-polarised): 9.3 h on 32 vCPUs (AMD EPYC).", "PBEsol+U single point, 3 runs (46 atoms, spin-polarised): from 32 s (12 k-points) to 1.8 min (48 k-points) on 16 vCPUs (AMD EPYC), summing to 3.5 min.", "PBEsol+U single point with band energies, 6 runs (46 atoms, 48 k-points, spin-polarised): from 2.2 min (bands at 15 k-points) to 4.8 min (bands at 69 k-points) on 16 vCPUs (AMD EPYC), summing to 20 min.", "PBEsol+U DFPT permittivity and Born charges with their ground state (46 atoms, 3×3×3 k-mesh, further k-points of its own for the field's response, spin-polarised): 10 min on 16 vCPUs (AMD EPYC).", "PBEsol+U relaxation (46 atoms, 12 k-points, spin-polarised, 6 steps): 53 s on 16 vCPUs (AMD EPYC).", "PBEsol+U DFPT Γ-point phonons, permittivity and Born charges with their ground state (46 atoms, 3×3×3 k-mesh, further k-points of its own for the field's response, spin-polarised): 58 min on 16 vCPUs (AMD EPYC).", "Together these used 445 vCPU-hours."]}}